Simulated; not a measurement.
{"material": "amorphous Al₅₂Si₄₈ oxide", "family": "silicate glasses and oxynitrides", "design": {"base": "Si", "second": "Al", "second_percent": 52, "third": null, "third_percent": 0, "fourth": null, "fourth_percent": 0, "nitrogen": 0}, "nominal_atomic_percent": {"Al": 18.98, "O": 63.5, "Si": 17.52}, "method": "The learned potential PET-MAD-S 1.6 cooled 6 melts of about 100 atoms (starting temperature 3800 to 4300 K) at 84 to 94 K/ps, with its pressure corrected to DFT's, to 45% of their starting temperature, and then to 300 K in a few ps. r²SCAN+rVV10 then relaxed each glass's atoms and volume at 0 K. Springs kept the hot anions from pairing. So fast a quench leaves more disorder than a real glass has, and the composition may really crystallise or unmix. VASP then calculated the cells in r²SCAN+rVV10 at one k-point, without spin. A cell counts as relaxed if no force is over 0.15 eV/Å. A learned potential proposes how the ions follow a strain or a field, and directions in which it slides are pinned. That can leave one cell's modulus a fifth too high. The moduli are Voigt's averages, an upper bound. Neighbours are counted within 1.32 times the cation's usual distance to its three nearest anions, and their means are over the cations. The mean bond length averages each kind of bond's median. The formation energy is from the elements' crystals and molecules, whose runs had their own cutoff and k-meshes, with no correction. The electrons' responses are plain r²SCAN's. The spectrum is of independent electrons on a finer mesh, with the empty bands raised by HSE06's shift. Tauc's line is fitted where α is 30,000 to 200,000 per cm, and no gap is given where it ends well below the cells' lowest transitions. The index is at 633 nm, from ε∞ in a finite field, with that spectrum's dispersion.", "check_against_measurements": {"summary": "Against measurements on dense films and bulk glasses of oxides and oxynitrides, this method's mean error, and its root-mean-square error in a change, were: density 1% low and 5% (45 cases); Young's modulus 18% low and 21% (29 cases); index 1% high and 3% (34 cases); dielectric constant κ 3% low and 37% (76 cases); Tauc gap 13% low and 23% (31 cases, and 1 with no value). Over amorphous materials of all sorts, they were 1% high and 2% for 50 bond lengths, and 1% high and 13% for 53 coordination numbers. No formation energy or thermal conductivity was compared.", "properties": {"density": {"bar": "met", "least_change_taken_as_resolved": "12%"}, "Young's modulus": {"bar": "missed, with an error in a change of 21% (23% among films), against a bar of 11% and 64% for predicting no change", "least_change_taken_as_resolved": "26%"}, "refractive index": {"bar": "missed, with an error in a change of 4.1% among films, against a bar of 3.5% and 19% for predicting no change", "least_change_taken_as_resolved": "7%"}, "dielectric constant κ": {"bar": "missed, with an error in a change of 37% (45% among films), against a bar of 15% and 90% for predicting no change", "least_change_taken_as_resolved": "57%"}, "Tauc gap": {"bar": "missed, with an error in a change of 23%, against a bar of 9% and 39% for predicting no change", "least_change_taken_as_resolved": "26%"}, "mean bond length": {"bar": "missed, with an error in a change of 2.7% among films, against a bar of 2% and 22% for predicting no change", "least_change_taken_as_resolved": "4%"}, "mean coordination number": {"bar": "missed, with an error in a change of 13% (15% among films), against a bar of 10% and 69% for predicting no change", "least_change_taken_as_resolved": "17%"}}}, "density_g_per_cm3": {"mean": 2.641, "standard_error": 0.053, "cells": 6}, "youngs_modulus_gpa": {"mean": 93.564, "standard_error": 4.544, "cells": 6}, "refractive_index": {"mean": 1.569, "standard_error": 0.016, "cells": 4}, "static_dielectric_constant": {"mean": 5.965, "standard_error": 0.252, "cells": 4}, "tauc_gap_ev": {"mean": 6.212, "standard_error": 0.056, "cells": 4}, "mean_coordination": {"mean": 4.183, "standard_error": 0.023, "cells": 6}, "mean_bond_length_angstrom": {"mean": 1.717, "standard_error": 0.002, "cells": 6}, "formation_energy_ev_per_atom": {"mean": -3.045, "standard_error": 0.002, "cells": 6}, "reuss_lower_bound_on_youngs_modulus_gpa": 82.576, "neighbours": {"Al": {"O": {"number": 4.333, "median_distance_angstrom": 1.799}}, "O": {"Al": {"number": 1.297, "median_distance_angstrom": 1.799}, "Si": {"number": 1.108, "median_distance_angstrom": 1.622}}, "Si": {"O": {"number": 4.019, "median_distance_angstrom": 1.622}}}, "spectrum": {"note": "Near and below the gap it includes the defect states that so fast a quench leaves.", "photon_energy_ev": [5.2, 5.7, 6.2, 6.7, 7.2, 7.7, 8.2, 8.7, 9.2], "epsilon_2": [0.0, 0.0, 0.017, 0.063, 0.159, 0.261, 0.416, 0.633, 0.805]}, "notes_on_the_results": {"remarks": ["HSE06's highest filled and lowest empty levels at Γ, which may be a defect's, lie 5.96, 5.87, 5.95, 5.86 eV apart in the cells. It puts the six levels on each side of the gap 1.16 eV further apart, on average, than r²SCAN does.", "Tauc's line is fitted to the cells' mean r²SCAN spectrum of independent electrons, raised by that much, where α is 30,000 to 200,000 cm⁻¹. α first reaches 10,000 cm⁻¹ at 6.65 eV and 100,000 cm⁻¹ at 8.25 eV.", "The cells' own indices are 1.597, 1.565, 1.591, 1.524, and those cells' mean density is 2.663 g/cm³."]}, "run_times": ["melt and quench on the learned potential PET-MAD-S 1.6 (with VASP's single points, to correct its pressure), 6 runs (96 to 104 atoms): 4,679 to 5,391 s each on 4 vCPUs (AMD EPYC).", "r²SCAN+rVV10 relaxation in VASP, 6 runs (96 to 104 atoms): 183 to 563 s each on 16 vCPUs (AMD EPYC).", "r²SCAN response to a field in VASP, 4 runs (96 to 104 atoms): 742 to 1,303 s each on 16 vCPUs (AMD EPYC).", "r²SCAN+rVV10 force constants in VASP, 4 runs (96 to 104 atoms): 412 to 605 s each on 16 vCPUs (AMD EPYC, Intel Xeon).", "r²SCAN+rVV10 elastic constants in VASP, 6 runs (96 to 104 atoms): 475 to 1,056 s each on 16 vCPUs (AMD EPYC, Intel Xeon).", "HSE06 levels in VASP, 4 runs (96 to 104 atoms): 97 to 135 s each on 16 vCPUs (AMD EPYC).", "r²SCAN optical spectrum in VASP, 4 runs (96 to 104 atoms): 302 to 648 s each on 16 vCPUs (AMD EPYC, Intel Xeon).", "r²SCAN response to a field in VASP (again, by damped steps, as the Born charges had missed their sum rule) (104 atoms): 1,266 s on 16 vCPUs (Intel Xeon)."]}